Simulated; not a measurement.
{"material": "amorphous La₀.₆Zr₀.₄O₁.₇ on AlGaAs₂", "family": "amorphous insulators on silicon, germanium and other cubic channels", "design": {"channel": "AlGaAs2", "host": "La", "guest": "Zr", "share": 0.4, "nitrogen": 0}, "what": "one cell of amorphous La₀.₆Zr₀.₄O₁.₇", "formula": "La22Zr15O63", "method": "Quenched from the melt with the learned potential PET-MAD, which also gave the vibrations, and relaxed with its cell in r²SCAN (our DFT code). The gap with vibrations is from one snapshot, so its difference from the gap at rest is noisy. A gap is at Γ. It passes over one filled level for every 20 anions, and up to as many empty ones that are spread over fewer than ten atoms. The optical permittivity is from r²SCAN in VASP.", "check_against_measurements": {"summary": "This method failed its check, against internal photoemission from one group on 12 channels and photoemission from seven groups on silicon. Between channels, a change in the insulator's conduction edge over the channel's valence edge was 0.68 eV off (root mean square), where 0.5 was allowed and predicting no change gives 0.70. A change of insulator was 0.69 eV off for electrons, against 0.64, and 0.87 for holes, against 0.92. Without silica, both were about twice as far off as predicting no change. Against internal photoemission, the conduction edges of insulators other than silica lay 0.5 eV too low on silicon, on average, and 0.5 eV too high on germanium. Barriers for holes were 0.7 eV too high on average, and Al₂O₃'s and HfO₂'s on silicon 0.9 to 2.3 eV too high. Nine of the alloy channels weren't compared, SiGe among them. The channel's gap, which the barrier for electrons subtracts, is unchecked, as are the density, the permittivity and the bonds.", "properties": {}}, "caveats": ["By our own rule, a cell is partly crystallised if its cations' strongest Bragg peak is over half a perfect crystal's. Glassy ones have 0.15 to 0.4 of it, and some lie between.", "The hybrid's gaps of these glasses can miss those of real films by about 2 eV either way. Silica's is 9.9 eV against a measured 8.9 (Afanas'ev and Stesmans, 2000)."], "quench_ps": 13.8, "partly_crystallised": false, "density_g_cm3": 5.721, "optical_permittivity_zz": 4.239, "gap_ev": {"r2scan": 4.238, "hse06": 5.31, "dielectric_dependent_pbe0": 5.939, "dielectric_dependent_pbe0_with_vibrations": 5.66}, "cations": {"La": {"anions_around": 6.955, "median_bond_angstrom": 2.491}, "Zr": {"anions_around": 5.933, "median_bond_angstrom": 2.095}}, "largest_force_left_ev_angstrom": 0.037, "structure_from_learned_potential": {"lattice_angstrom": [[11.561, 0.0, 0.0], [0.0, 11.561, 0.0], [0.0, 0.0, 11.561]], "sites_fractional": [["O", 0.0451, 0.88, 0.8878], ["La", 0.059, 0.4466, 0.3783], ["La", 0.313, 0.257, 0.3467], ["La", 0.1049, 0.4107, 0.0214], ["O", 0.9765, 0.1086, 0.5449], ["O", 0.7408, 0.4144, 0.8745], ["O", 0.4564, 0.9235, 0.2521], ["La", 0.8005, 0.7211, 0.4382], ["La", 0.0585, 0.0898, 0.8627], ["Zr", 0.5782, 0.3429, 0.8083], ["O", 0.9402, 0.7415, 0.0464], ["O", 0.8595, 0.521, 0.3183], ["La", 0.3474, 0.089, 0.6792], ["Zr", 0.5609, 0.8802, 0.7105], ["O", 0.6972, 0.9591, 0.7899], ["O", 0.8155, 0.587, 0.5813], ["O", 0.7887, 0.1752, 0.2305], ["O", 0.4298, 0.3882, 0.4754], ["La", 0.3162, 0.4282, 0.6704], ["O", 0.1137, 0.4085, 0.5844], ["Zr", 0.3059, 0.9037, 0.3381], ["La", 0.7912, 0.1164, 0.6838], ["O", 0.6163, 0.5848, 0.4142], ["O", 0.2648, 0.4902, 0.3454], ["O", 0.3762, 0.9408, 0.49], ["Zr", 0.6887, 0.4919, 0.2812], ["O", 0.4952, 0.4969, 0.7725], ["Zr", 0.9193, 0.6115, 0.166], ["O", 0.1831, 0.702, 0.9959], ["La", 0.7914, 0.9775, 0.1614], ["O", 0.2464, 0.2021, 0.5312], ["O", 0.6878, 0.3683, 0.655], ["Zr", 0.0969, 0.8464, 0.0463], ["O", 0.9948, 0.9522, 0.151], ["O", 0.5988, 0.0991, 0.1031], ["O", 0.0007, 0.0746, 0.3161], ["O", 0.8265, 0.0627, 0.9754], ["La", 0.6166, 0.5931, 0.6336], ["O", 0.2547, 0.0661, 0.2511], ["O", 0.3999, 0.8038, 0.0534], ["O", 0.3026, 0.4822, 0.0509], ["Zr", 0.031, 0.9337, 0.5988], ["Zr", 0.8796, 0.1723, 0.3998], ["O", 0.1936, 0.2338, 0.7619], ["O", 0.9379, 0.3158, 0.4623], ["O", 0.4564, 0.2695, 0.6991], ["La", 0.8403, 0.8431, 0.8715], ["O", 0.5124, 0.1534, 0.36], ["O", 0.1269, 0.2793, 0.2479], ["La", 0.2624, 0.6381, 0.1811], ["O", 0.3494, 0.7247, 0.3605], ["O", 0.1538, 0.0225, 0.6851], ["Zr", 0.0275, 0.888, 0.3246], ["O", 0.1792, 0.0188, 0.0311], ["O", 0.5496, 0.0429, 0.6234], ["O", 0.9159, 0.8896, 0.463], ["O", 0.4919, 0.5488, 0.2313], ["O", 0.9527, 0.7358, 0.2955], ["O", 0.1762, 0.8294, 0.2201], ["La", 0.8141, 0.2778, 0.0148], ["O", 0.7339, 0.6285, 0.1625], ["O", 0.6003, 0.7283, 0.8003], ["O", 0.6273, 0.8065, 0.5664], ["O", 0.0457, 0.4704, 0.8486], ["O", 0.4436, 0.301, 0.1963], ["La", 0.7272, 0.5885, 0.9542], ["Zr", 0.4241, 0.5491, 0.4005], ["La", 0.5781, 0.2601, 0.5276], ["Zr", 0.0988, 0.1199, 0.1729], ["O", 0.4937, 0.32, 0.9554], ["La", 0.0773, 0.6645, 0.8176], ["Zr", 0.0923, 0.2357, 0.6163], ["O", 0.9473, 0.2376, 0.7424], ["La", 0.8861, 0.4471, 0.7092], ["O", 0.0815, 0.5442, 0.1887], ["La", 0.5624, 0.7553, 0.167], ["O", 0.1517, 0.896, 0.4463], ["O", 0.6679, 0.3376, 0.3596], ["La", 0.2814, 0.7591, 0.5856], ["O", 0.6952, 0.8556, 0.2986], ["O", 0.4745, 0.0146, 0.8848], ["La", 0.4047, 0.6813, 0.8801], ["O", 0.6564, 0.3822, 0.1342], ["O", 0.8618, 0.6483, 0.8156], ["O", 0.6795, 0.193, 0.85], ["O", 0.2613, 0.6151, 0.7471], ["O", 0.9174, 0.9697, 0.7271], ["O", 0.4135, 0.6038, 0.5653], ["Zr", 0.6032, 0.2288, 0.2296], ["O", 0.5335, 0.5884, 0.0092], ["O", 0.3909, 0.843, 0.7293], ["O", 0.7386, 0.1171, 0.4816], ["La", 0.385, 0.0018, 0.0713], ["Zr", 0.4679, 0.4343, 0.0784], ["La", 0.578, 0.9657, 0.4291], ["O", 0.0836, 0.7725, 0.6433], ["O", 0.6785, 0.8773, 0.0244], ["O", 0.8982, 0.4674, 0.0602], ["O", 0.0264, 0.2153, 0.0358], ["Zr", 0.6369, 0.0453, 0.9345]]}, "structure_after_r2scan": {"lattice_angstrom": [[11.558, 0.131, 0.092], [0.131, 11.317, 0.154], [0.092, 0.154, 12.058]], "sites_fractional": [["O", 0.0519, 0.8819, 0.8974], ["La", 0.0418, 0.4272, 0.3724], ["La", 0.3175, 0.2583, 0.3467], ["La", 0.096, 0.4193, 0.0288], ["O", 0.9771, 0.127, 0.5535], ["O", 0.7404, 0.4226, 0.8707], ["O", 0.4631, 0.9324, 0.2377], ["La", 0.8041, 0.722, 0.434], ["La", 0.0475, 0.0977, 0.8802], ["Zr", 0.5814, 0.349, 0.8044], ["O", 0.9119, 0.7699, 0.0588], ["O", 0.8529, 0.5373, 0.3199], ["La", 0.3551, 0.0919, 0.7193], ["Zr", 0.5737, 0.8823, 0.6955], ["O", 0.6889, 0.9665, 0.7874], ["O", 0.8145, 0.588, 0.5835], ["O", 0.7477, 0.0943, 0.2885], ["O", 0.4349, 0.3966, 0.4841], ["La", 0.3275, 0.4412, 0.6593], ["O", 0.0586, 0.3961, 0.5826], ["Zr", 0.3157, 0.8959, 0.3282], ["La", 0.7977, 0.132, 0.696], ["O", 0.6164, 0.5826, 0.4111], ["O", 0.2706, 0.4882, 0.3451], ["O", 0.3946, 0.9095, 0.469], ["Zr", 0.6864, 0.4853, 0.2821], ["O", 0.4946, 0.5042, 0.7598], ["Zr", 0.9094, 0.6203, 0.1697], ["O", 0.1435, 0.686, 0.0177], ["La", 0.787, 0.9458, 0.1544], ["O", 0.2496, 0.2383, 0.5385], ["O", 0.6899, 0.3582, 0.6589], ["Zr", 0.0813, 0.8489, 0.0564], ["O", 0.9918, 0.9662, 0.1605], ["O", 0.6479, 0.1227, 0.0879], ["O", 0.0212, 0.0787, 0.3247], ["O", 0.84, 0.0524, 0.9545], ["La", 0.6202, 0.5903, 0.6205], ["O", 0.2559, 0.063, 0.2495], ["O", 0.3869, 0.7975, 0.0486], ["O", 0.3054, 0.4732, 0.0604], ["Zr", 0.0327, 0.9383, 0.5959], ["Zr", 0.8732, 0.1361, 0.4087], ["O", 0.1931, 0.2161, 0.7741], ["O", 0.9046, 0.2967, 0.3724], ["O", 0.456, 0.2763, 0.7064], ["La", 0.844, 0.8525, 0.8665], ["O", 0.5056, 0.1525, 0.3687], ["O", 0.1404, 0.2857, 0.2371], ["La", 0.2516, 0.6276, 0.1811], ["O", 0.3746, 0.7192, 0.3163], ["O", 0.1693, 0.0198, 0.6554], ["Zr", 0.0367, 0.8939, 0.3251], ["O", 0.1724, 0.0247, 0.037], ["O", 0.5316, 0.0431, 0.6187], ["O", 0.9205, 0.9087, 0.4585], ["O", 0.5041, 0.5271, 0.2337], ["O", 0.9431, 0.7549, 0.2862], ["O", 0.1769, 0.8298, 0.2161], ["La", 0.799, 0.2745, 0.0044], ["O", 0.7269, 0.6231, 0.1581], ["O", 0.6074, 0.725, 0.7883], ["O", 0.6404, 0.8072, 0.5598], ["O", 0.0624, 0.4722, 0.8489], ["O", 0.4472, 0.2774, 0.1875], ["La", 0.7333, 0.5957, 0.956], ["Zr", 0.426, 0.5529, 0.3958], ["La", 0.5744, 0.2527, 0.5318], ["Zr", 0.1008, 0.1274, 0.1773], ["O", 0.5073, 0.3302, 0.9537], ["La", 0.0891, 0.6708, 0.8242], ["Zr", 0.1023, 0.2275, 0.629], ["O", 0.9509, 0.2411, 0.7574], ["La", 0.9012, 0.4562, 0.7172], ["O", 0.0664, 0.5405, 0.2018], ["La", 0.5458, 0.743, 0.1713], ["O", 0.1628, 0.8809, 0.4394], ["O", 0.6574, 0.3291, 0.357], ["La", 0.2852, 0.7836, 0.5978], ["O", 0.6881, 0.8342, 0.2971], ["O", 0.464, 0.0454, 0.901], ["La", 0.4228, 0.6848, 0.8753], ["O", 0.6686, 0.3667, 0.1425], ["O", 0.8778, 0.6534, 0.8221], ["O", 0.681, 0.1969, 0.8525], ["O", 0.274, 0.6282, 0.751], ["O", 0.9255, 0.9695, 0.7241], ["O", 0.4028, 0.6182, 0.5502], ["Zr", 0.6082, 0.2153, 0.2372], ["O", 0.5355, 0.585, 0.0114], ["O", 0.4036, 0.861, 0.7355], ["O", 0.7355, 0.1139, 0.5141], ["La", 0.3711, 0.9984, 0.0719], ["Zr", 0.4712, 0.4251, 0.0825], ["La", 0.5876, 0.9653, 0.4184], ["O", 0.085, 0.7761, 0.6453], ["O", 0.6616, 0.8792, 0.0161], ["O", 0.8973, 0.4868, 0.0541], ["O", 0.0143, 0.2225, 0.0439], ["Zr", 0.6317, 0.0454, 0.9358]]}, "run_times": ["r²SCAN and HSE06 on the channel's crystal in our DFT code (8 atoms): 41 s on 16 vCPUs (AMD EPYC).", "melt, quench and vibrations of the glass with PET-MAD, 6 runs (100 atoms): 2,197 to 2,716 s each on 4 vCPUs (AMD EPYC).", "r²SCAN relaxation of the glass in our DFT code, 6 runs (100 atoms): 167 to 1,066 s each on 16 vCPUs (AMD EPYC, Intel Xeon).", "levels of the glass in our DFT code, once with HSE06 and twice with dielectric-dependent PBE0, 6 runs (100 atoms): 274 to 711 s each on 16 vCPUs (AMD EPYC, Intel Xeon).", "melt and quench of the insulator on the channel with PET-MAD, 10 runs (216 atoms): 861 to 2,227 s each on 16 vCPUs (AMD EPYC, Intel Xeon).", "r²SCAN relaxation of the stack in our DFT code, 10 runs (216 atoms): 243 to 708 s each on 16 vCPUs (Intel Xeon)."]}